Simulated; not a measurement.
{"formula": "RbNaReBr6", "space_group": "P-31c", "property": "effective masses", "method": {"name": "r²SCAN+rVV10 without spin–orbit coupling or phonons, as the bare bands' conductivity masses, averaged over each edge's carriers at 300 K", "program": "The DFT code and BoltzTraP2 26.3.1"}, "notes": ["A carrier's mass is the harmonic mean over directions.", "The distance to the next band is the least at one k-point, among the states within 0.1 eV of the edge.", "The masses are averaged over magnetic domains.", "Spin–orbit coupling on its heavy atoms can change the masses markedly.", "The moments are held in their order, which a real crystal may have lost at 300 K. Another order, even of nearly the same energy, can halve or double a heavy mass.", "The remaining notes are on the crystal's structure and ground state.", "Without a U, the gap in r²SCAN+rVV10 of a compound with moments on an open d shell can be several times too narrow.", "With spin–orbit coupling a gap in r²SCAN+rVV10 is usually too narrow, so it needn't be nearer the real one than the gap without.", "The magnetic orders were compared without spin–orbit coupling, which is strong on Re, and can change which is lowest.", "r²SCAN+rVV10 can choose the wrong magnetic order, or give one to a crystal that really has none."], "caution": "Some of these results are doubtful; see the notes after them.", "values": {"electron_mass_mₑ": 9.7, "electron_masses_by_direction_mₑ": {"in the ab plane": 7.8, "along c": 19}, "electron_density_of_states_mass_mₑ": 7.5, "effective_density_of_conduction_states_at_300_K_per_cm3": 5.2e+20, "distance_to_the_next_conduction_band_of_its_spin_eV": 0.0, "hole_mass_mₑ": 7.5, "hole_masses_by_direction_mₑ": {"in the ab plane": 5.7, "along c": 20}, "hole_density_of_states_mass_mₑ": 6.4, "effective_density_of_valence_states_at_300_K_per_cm3": 4.1e+20, "distance_to_the_next_valence_band_of_its_spin_eV": 0.0}, "structure": {"cell": {"a": 7.188, "c": 13.988}, "sites": [["Rb", "2b", 0, 0, 0], ["Na", "2c", "1/3", "2/3", 0.25], ["Re", "2d", "2/3", "1/3", 0.25], ["Br", "12i", 0.0414, 0.3902, 0.6446]], "relaxed_in": "r²SCAN+rVV10", "starting_structure": "a calculated one from the Alexandria database"}, "ground_state": {"method": "r²SCAN+rVV10", "program": "dft", "energy_above_hull_meV_per_atom": 70, "magnetic_order": "antiferromagnetic"}, "notes_on_the_results": {"notes": ["The magnetic cell is twice as large as the crystal's primitive cell. That folds the bands, so the next band can be the same one, brought from another wavevector.", "The interpolation failed our checks on a uniform k-mesh of 54 points, so these masses are from one of 128, with any finer points near the band edges.", "The remaining notes are on the crystal's structure and ground state.", "The ground state's band edges weren't searched for again with spin–orbit coupling, so its gap with that may be too wide."], "on_the_method": {"known_error": "We have no test on magnets or on bands as narrow as its electrons' and holes', whose masses depend strongly on the functional, and whose real carriers often hop as small polarons."}}, "run_times": {"this_property": ["r²SCAN+rVV10 single point with band energies, 14 runs (36 atoms, 54 k-points, spin-polarised): from 1.7 min (bands at 20 k-points) to 5.6 min (bands at 160 k-points) on 16 vCPUs (Intel Xeon), summing to 52 min.", "BoltzTraP2, band interpolation and Boltzmann transport, 2 runs (36 atoms, 24 bands): 4 s (99 irreducible k-points) and 6 s (448 irreducible k-points) on 4 vCPUs (Intel Xeon).", "Together these used 14 vCPU-hours."]}}